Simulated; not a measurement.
{"film": "Mo5Si3", "face": "Mo₅Si₃(110)", "precursor": "MoH2Cp2", "co_reactants": ["SiH3CH3"], "abbreviations": {"CpH": "cyclopentadiene, C5H6", "Cp": "cyclopentadienyl, C5H5"}, "about": "A calculated cycle of thermal atomic layer deposition (ALD), in growth on one face of the film itself, so it says nothing of nucleation on another material. Its values are calculated, and use a measurement only where they say so. The precursor and the process may never have been tried, and volatility wasn't calculated. * marks an adsorbed species, (g) a gas and (s) a solid. Formulas show which atoms are joined, and no multiple bonds.", "caveat": "In rev-vdW-DF2's tests of this slab with Cl, CO and an adatom, a finer k-mesh than the energies' moved an energy of adsorption by up to 0.01 eV (0.7%), a wider cell (where the site was the same) by 0.010 eV (0.5%), and more held layers by 0.11 eV (5.8%), where the percentages are of those energies' mean size.", "series": ["Thermal ALD on Mo₅Si₃(110) with SiH3CH3, in which the metal's precursor changes", "Thermal ALD on Mo₅Si₃(110) from MoH2Cp2, in which the co-reactant changes", "Thermal ALD from MoH2Cp2 and SiH3CH3, in which the film or its face changes"], "conditions": "MoH2Cp2 at 10 Pa for 2 s, then SiH3CH3 at 100 Pa for 10 s, each followed by 5 s in vacuum.", "method": {"slab": "The slab was cut from the crystal at rev-vdW-DF2's lattice (a = 9.661, c = 4.905 Å), and is 6.8 Å thick, with its lowest 39% of atoms held and Si outermost. In rev-vdW-DF2 it had the lowest surface energy of 18 endings of 3 low-index faces that aren't polar, each in its smallest cell, at chemical potentials midway between those of the film's equilibria with its two neighbouring solids.", "dft": "Plane-wave PAW DFT in our DFT code. Each adsorbed fragment and each step was calculated alone on a slab about 11 to 14 Å wide. Learned potentials proposed poses and paths, and rev-vdW-DF2 gave the structures and the adsorbates' harmonic vibrations. r²SCAN+rVV10, optB88-vdW and RPBE are single points on those. optB88-vdW is close kin to rev-vdW-DF2, so their agreement shows little. RPBE has no dispersion, and can leave a molecule unbound on those structures, which acts as a false barrier to its landing, so its kinetics means little for bulky precursors.", "network": "The steps were listed by rule: the loss of each ligand, the scissions of small fragments, chosen transfers of H and of ligands, and the ways to volatile products. A step outside that list may be faster. A metal complex or silane that any of our cycles doses is taken only in the pose in which it lands, even where a step makes it on the face. Some have a form that is lower by 0.2 to about 2 eV, so such a step can be far too slow. A larger ligand breaks down only by the one or two routes that a rough search with the learned potential PET-MAD found easiest, and takes H in one order. That choice matters: for one Ru precursor, adding other cycles' carbon fragments cut the growth 7 to 600 times, and the precursor's own deposition thousands of times.", "rates": "Harmonic transition-state theory, on the adsorbates' own modes less a saddle's lowest, with those under 50 cm⁻¹ raised to that, and ideal gases with their full entropy. There's no tunnelling, and equivalent paths count once. Diffusion and a molecule's landing in its adsorbed state are assumed to have no barrier. An atom joins or leaves a solid, with no barrier, as a bare adatom. On a flat face a lone one usually lies well above the solid, so the last ligand may leave more easily at a real step or island. A metal atom can also do so with one of the face's O, as at a kink, and in a further run with one halogen. Either can give etching, which may or may not be real. Where DFT's layers of a compound film's own elements, or of Al or Zn, gather into islands, atoms also pass straight between those and the solids, which can speed etching as well as growth, though a step's values are a lone adatom's. Other atoms first have to leave theirs.", "simulation": "Our own mean-field rate equations, with 15 sites a nm² and nothing fitted to measurements, ran from the clean face for up to 100 cycles. Residues can go on building up for thousands, so even a growth that isn't marked as still changing may later fall, or stop. By-products never return, one with a metal, Si or B but no C or H leaves no faster than its vapour pressure in that functional allows (where it isn't also a reactant, and the calculated solids and 100 Pa of O2 can make it up; RPBE's is often many powers of ten above the others', and can give false etching), and the face keeps its structure. In a cycle, residues stay on top and block the face, and a solid that their chemical potentials favour is only noted. The precursor was also run by itself, on the steps that all its cycles on this face share, and once more with its metal's carbides, nitrides, oxides and phosphides free to grow and one atomic layer of the film within reach. Any carbon of its own can also become graphite, with no barrier, in a third such run, and in no other. In those three its own O, and its N except on a nitride, are crowded as its other fragments are. No other solid has a surface of its own, so the model can miss the growth of an oxide that ends a real window. The cycles ended sooner only where they repeated exactly, or were very slow to integrate. Any others are marked as still changing if their deposit varied by over 5% plus 0.005 atoms a nm² in the last 30, unless they swing. A swing's mean can depend on the time steps. The metal and each calculated compound of the film's two elements can grow, with no barrier to nucleation or to mixing, though a bare metal atom reaches a compound only through its pure solid, and one atomic layer of the earlier film can react in each cycle, or in the whole of a reactant's run by itself. Many windows rest on that depth. Si or B that nothing takes up stays adsorbed, so its dose limits itself by assumption. Bare foreign adatoms that are under 1e-20 a site name no solid, unless the face also holds islands of them, or bare carbon chains.", "crowding": "A fragment's binding weakens as in DFT's layers of it, or of one with the same two or more atoms other than H, and steeply beyond the densest, which a small cell can make too sharp for a large ligand. Any other, and NH3, is raised by the layer's spreading pressure times its van der Waals footprint, and if it's volatile by at most its binding. Any attraction in DFT's layers is left out, unless single atoms gather into islands. A gas with a calculated vapour pressure counts as volatile above 1e-4 Pa, a sharp switch that can itself start or stop the growth. Only this cycle's own layers lend their curves, so another cycle on this face may crowd the same fragment differently. A molecule that may lie on top of the layer takes almost no room, so one that evaporates slowly can pile up past a layer. A metal complex's saddle is raised as its reactants are, and any other by the mean of its two sides. There are no hydrogen bonds between unlike species, so NH3 and H2O are hindered too much. In 5678 of our rev-vdW-DF2 calculations of a fragment or a saddle in a layer of another, made after this rule was chosen, the mean rise was 0.52 eV, and 0.80 eV by this rule, whose mean error was 0.50 eV (77% of the rises' mean size). 40% of those layers were of O, CO, Cl or F, and 75% on pure metals. A full layer can jam, since a step's products need their whole size in it, which can give a false lack of growth. Growth can be very sensitive to those sizes: making one residue 7% smaller cut one cycle's a hundredfold, and giving fragments that differ only in H their own sizes, in place of one, moved some onsets by over 200 K, in several functionals alike. The model also assumes that H crowds only H, that bare metal atoms crowd only each other, that a co-reactant's own O, N, halogen, Si, B, Al or Zn species crowd only each other (but for O beside a halide or oxide precursor), and that all the rest crowd each other. In DFT's layers those groups do crowd each other. The assumption stands in for a real layer's defects and for reactions on top of it, so the groups' amounts can add up to more than a real face holds. One further run has a single group. Where a layer was calculated in two cells, and its lone fragment binds more strongly in the wider one than in the narrower, that gain is left out, as is any smaller repulsion."}, "checks_against_measurements": ["This model missed our pass mark against published processes (70% of each outcome right, and temperatures within 50 K, better than guessing their median and 75% in order). So did an earlier version, whose cases guided its changes. It ran at its own doses, on flat faces, and is fitted to no case, but wasn't built blind to any. Growth counted, self-limited or not, at any temperature that the paper tried, unless one foreign solid stayed favoured. The figures are rev-vdW-DF2's. Its new cases are too few for a pass. Of 6 processes that grew the metal, it grew it in 3, but all of those are just old cases with one more dose. In 6 that grew an oxide or a nitride, it grew no metal, but nothing else either. For 7 precursors, its temperatures of decomposition were a mean 219 K from the published ones (42% of the absolute temperature; +162 K with its sign), or 120 K (23%; +40 K) if their carbon can become graphite, against 85 K for guessing their median. Many of the published ones are only upper bounds, and one is disputed. On the old cases, which are no test of the changes, it grew the metal in 19 of the 24 that did (RPBE in 4, and rev-vdW-DF2 in 2 if every adsorbate crowds every other), and wrongly in 3 of the 11 that didn't. It was off by 78 K (16%; +58 K) in 18 lowest reported temperatures of growth, against 47 K for guessing, and by 267 K (50%; +255 K) in 8 of decomposition, or 126 K (24%; +37 K) with graphite, against 86 K. Temperatures outside 50 to 650 °C count as those ends, and without graphite 9 of the 15 precursors didn't decompose below 650 °C. Most of the processes that grew the metal burn the ligands of Ru, Rh or Ir, and none confirms the model's growth from a chloride, or of a silicide or an aluminide.", "The model also missed our pass mark on published processes for Co, Cu, Ni, Pt, W and four nitrides, with no silicide or aluminide among them. They were listed beforehand, but the model was then changed after runs on closely related cycles, and a few weren't calculated. In rev-vdW-DF2 it grew the metal in 13 of 15 that did (7 if every adsorbate crowds every other, and 4 in RPBE), though two of those were only a Cu precursor's own decomposition. The count stayed at 13 until more of nitrogen's steps were added, which made it 14, but that came after these results had been seen, so the gain is no test. It grew the metal in just 2 of 12 more that had been set aside as poorer tests. It grew a conducting nitride in 2 of 10 that did, and only from 450 °C. Of 28 that gave an oxide, another nitride or nothing, it wrongly grew the conductor in 11 (4 with that crowding), and nothing in 14. With O₂ or O₃ as the only co-reactant, all 12 processes of Co, Cu, Ni and W really gave oxides, but it gave the metal in 7. It was off by a mean 122 K (23% of the absolute temperature; +89 K with its sign) in 11 lowest reported temperatures of growth, most of all on the nitrides, against 79 K for guessing their median. In 11 temperatures of decomposition, many only bounds and none on Cu or Ni, it was off by 264 K (51%; +264 K), or 135 K (26%; +84 K) with graphite, against 66 K. Those figures count as 650 °C the 2 that didn't grow below that, and the 7 that didn't decompose (1 with graphite).", "Against the tabulated enthalpies of 26 whole reactions of 12 precursors (halides, carbonyls and RuO₄), for each molecule of precursor, the mean absolute error was 1.57 eV (47% of the mean size) in rev-vdW-DF2, 1.59 (47%) in r²SCAN+rVV10, 1.94 (57%) in optB88-vdW and 1.76 (52%) in RPBE. Every one was too far uphill in every method, so the methods' spread doesn't show this error. VASP repeated three of them in all but RPBE, and was a further 0.05 to 0.36 eV uphill (2% to 13% of the error). In rev-vdW-DF2, 93 differences between them of over 0.3 eV (5.1 on average) were 15% off, and 95% had the right sign. So rev-vdW-DF2 missed our pass mark (0.5 eV and 15%). For 3 that burn two precursors' ligands, the mean absolute error was 5.53 eV (8.9% of the mean size) in rev-vdW-DF2, 4.46 (7.1%) in r²SCAN+rVV10, 5.67 (9.1%) in optB88-vdW and 4.88 (7.8%) in RPBE. So rev-vdW-DF2 missed our pass mark (the same).", "Against 15 barriers of small molecules on Ru, Rh, Ir and NiAl, derived from measurements (three are those of functionals that match molecular beams, one of them RPBE), the mean absolute error was 0.41 eV (46% of the mean size) in rev-vdW-DF2, 0.50 (55%) in r²SCAN+rVV10, 0.35 (39%) in optB88-vdW and 0.16 (18%) in RPBE. On average rev-vdW-DF2 put the 7 from the gas 0.56 eV (77%) too low, the 5 splittings on the surface 0.29 eV (31%) too low and the 3 recombinations 0.28 eV (22%) too high. In rev-vdW-DF2, 29 differences between them of over 0.2 eV (0.87 on average) were 58% off, and 86% had the right sign. So rev-vdW-DF2 missed our pass mark (0.2 eV and 25%, with differences under 50% off and 85% right in sign). RPBE met it. Trends between faces are barely tested. No measured case had a halogen, a precursor or a large ligand, or was on Mo or a silicide.", "Against 9 binding energies of H, O and small molecules on Ru, Rh and Ir, derived from measurements, the mean absolute error was 0.33 eV (29% of the mean size) in rev-vdW-DF2, 0.49 (43%) in r²SCAN+rVV10, 0.33 (29%) in optB88-vdW and 0.29 (25%) in RPBE. In rev-vdW-DF2, all of them were too strong. RPBE's error is mostly that of NH₃ and two alkanes, which it binds too weakly or not at all. In rev-vdW-DF2, 7 differences between them of over 0.2 eV (0.61 on average) were 25% off, and 100% had the right sign. So rev-vdW-DF2 missed our pass mark (0.2 eV and 25%, with differences under 50% off and 85% right in sign). Trends between faces are barely tested. No measured case had a halogen, a precursor or a large ligand, or was on Mo or a compound."], "this_network": {"fragments": 65, "steps": {"with a saddle": 92, "with no saddle on their lowest proposed path": 1, "with an estimated top": 3}, "layers": 12}, "how_steps_are_given": "Each functional's list is the reaction energy and the barrier (electronic, in eV), and log10 of the rate constant per second at 200, 300 and 400 °C. All are for the bare face, and count from reactants that lie apart, so crowding changes them. A rate is the constant times each reactant's coverage, and a landing's is for one site at its dose's pressure. The bonds and the prefactor are rev-vdW-DF2's, and the prefactor goes with the electronic barrier at 300 °C. The lists of fastest steps rank only scissions, chosen transfers and desorption, and not additions or most other reverse steps, which may be faster.", "cycle": {"simulation": "rev-vdW-DF2's at 400 °C", "outcome": "no growth of Mo5Si3, with solid SiC favoured", "route": "A closed route for one unit of film, which doesn't run at any useful rate. It's pieced together from the commonest steps in any of that simulation's cycles, with a preference for taking up a co-reactant and for ordinary by-products. It builds more of a large ligand than it takes up, by running that ligand's breakdown backwards. That is unlikely to be real, as the listed steps can make few other large molecules.", "net": {"reaction": "5 MoH2Cp2(g) + 3 SiH3CH3(g) → Mo5Si3(s) + 53/5 CpH(g) + 36/5 H2(g)", "electronic energy, and free energy at 200, 300 and 400 °C with each gas at 1 bar, in eV": {"rev-vdW-DF2": [0.26, -6.57, -7.94, -9.29], "r²SCAN+rVV10": [1.2, -5.63, -7.0, -8.35], "optB88-vdW": [0.7, -6.13, -7.5, -8.85], "RPBE": [-0.74, -7.57, -8.94, -10.29]}, "agreement": "The functionals agree on the sign at 300 °C, where they differ by up to 1.94 eV, or 25% of its mean size.", "by_other_methods": {"about": "Enthalpy at 298 K, partly from measurement. The gases and the solid's free atoms are in each method, in Gaussians, with rev-vdW-DF2's vibrations. The atoms condense by their elements' measured enthalpies of sublimation (CRC Handbook, 2000), and a compound forms from its elements in rev-vdW-DF2. It has no spin–orbit coupling, whose lowering of a heavy atom would put deposition further downhill. No rate or simulation uses it. Against the tabulated enthalpies of 12 reductions of gaseous halides and oxides by H₂, the mean absolute error was 0.46 eV (20% of the mean size) in ωB97M-V, 0.55 (23%) in ωB97M(2) and 0.35 (15%) in CCSD(T). So ωB97M-V missed our pass mark (0.5 eV and 15%). On the 26 reactions by which the slabs' methods were checked, the mean absolute error was 0.72 eV (21% of the mean size) in ωB97M-V, 0.85 (25%) in ωB97M(2) and 0.32 (9.4%) in CCSD(T). On the 3 that burn ligands, the mean absolute error was 1.68 eV (2.7% of the mean size) in ωB97M-V, 1.68 (2.7%) in ωB97M(2) and 0.32 (2.1%) in CCSD(T) (on the 1 that gave a value). No scored case had Rh or Ir.", "enthalpy_at_25_°C_eV": {"CCSD(T)": -1.56, "ωB97M-V": -2.67, "ωB97M(2)": 0.5}}}, "doses": [{"dose": "MoH2Cp2", "sum": "5 MoH2Cp2(g) + 3/5 Mo(cyclo[CCHCHCHCH])(Cp)* + 3/5 Mo(Cp)* + 3 Si* → Mo5Si3(s) + 6/5 Mo(cyclo[CCHCHCHCH])* + 53/5 CpH(g)", "steps": [{"step": "MoH2Cp2(g) → MoH2Cp2*", "times": "5", "rev-vdW-DF2": [-1.57, 0.0, 3.7, 3.7, 3.7], "r²SCAN+rVV10": [-1.71, 0.0, 3.7, 3.7, 3.7], "optB88-vdW": [-1.64, 0.0, 3.7, 3.7, 3.7], "RPBE": [0.1, 0.1, -2.8, -2.5, -2.2]}, {"step": "MoH2Cp2* → MoH2(Cp)* + (Cp)*", "times": "5", "note": "Its top is the highest of several saddles.", "rev-vdW-DF2": [-1.49, 0.31, 10.8, 11.2, 11.6], "r²SCAN+rVV10": [-1.53, 0.36, 10.2, 10.8, 11.2], "optB88-vdW": [-1.34, 0.3, 10.9, 11.3, 11.6], "RPBE": [-1.46, 0.28, 11.1, 11.5, 11.8], "bonds_at_the_saddle": "Mo–C 2.66 Å", "log10_prefactor": 14.0}, {"step": "Mo(cyclo[CCHCHCHCH])(Cp)* → Mo(Cp)* + cyclo[CCHCHCHCH]*", "times": "3/5", "rev-vdW-DF2": [-0.04, 0.86, 4.1, 5.7, 6.8], "r²SCAN+rVV10": [-0.15, 0.98, 2.9, 4.7, 5.9], "optB88-vdW": [-0.01, 0.88, 4.0, 5.6, 6.7], "RPBE": [-0.11, 1.11, 1.6, 3.6, 5.0], "bonds_at_the_saddle": "Mo–C 3.04 Å", "log10_prefactor": 13.3}, {"step": "MoH2(Cp)* → MoH(Cp)* + H*", "times": "5", "rev-vdW-DF2": [-0.32, 0.03, 13.0, 13.1, 13.1], "r²SCAN+rVV10": [-0.36, 0.03, 13.0, 13.1, 13.1], "optB88-vdW": [-0.34, 0.04, 13.0, 13.0, 13.0], "RPBE": [-0.33, 0.04, 13.0, 13.0, 13.0], "bonds_at_the_saddle": "Mo–H 2.08 Å", "log10_prefactor": 13.4}, {"step": "MoH(Cp)* → Mo(Cp)* + H*", "times": "5", "rev-vdW-DF2": [-0.08, 0.07, 12.6, 12.7, 12.8], "r²SCAN+rVV10": [-0.11, 0.06, 12.7, 12.8, 12.8], "optB88-vdW": [-0.09, 0.08, 12.5, 12.7, 12.7], "RPBE": [-0.11, 0.08, 12.5, 12.7, 12.7], "bonds_at_the_saddle": "Mo–H 2.15 Å", "log10_prefactor": 13.4}, {"step": "Mo(Cp)* → Mo(cyclo[CCHCHCHCH])* + H*", "times": "31/5", "rev-vdW-DF2": [0.58, 1.45, -1.6, 0.8, 2.5], "r²SCAN+rVV10": [0.58, 1.54, -2.6, 0.0, 1.8], "optB88-vdW": [0.66, 1.56, -2.8, -0.2, 1.7], "RPBE": [0.93, 1.68, -4.1, -1.2, 0.8], "bonds_at_the_saddle": "C–H 1.54 Å", "log10_prefactor": 13.5}, {"step": "Mo(cyclo[CCHCHCHCH])* → Mo* + cyclo[CCHCHCHCH]*", "times": "5", "note": "Its top is the highest of several saddles.", "rev-vdW-DF2": [1.7, 2.64, -15.1, -10.2, -6.8], "r²SCAN+rVV10": [1.7, 2.92, -18.1, -12.7, -8.9], "optB88-vdW": [1.6, 2.5, -13.6, -9.0, -5.7], "RPBE": [1.47, 2.74, -16.2, -11.1, -7.6], "bonds_at_the_saddle": "Mo–C 4.39 Å", "log10_prefactor": 13.0}, {"step": "cyclo[CCHCHCHCH]* + H* → (Cp)*", "times": "28/5", "rev-vdW-DF2": [0.32, 1.02, 2.4, 4.2, 5.6], "r²SCAN+rVV10": [0.43, 1.2, 0.5, 2.7, 4.2], "optB88-vdW": [0.31, 1.09, 1.7, 3.7, 5.1], "RPBE": [0.31, 1.26, -0.1, 2.1, 3.8], "bonds_at_the_saddle": "C–H 1.70 Å", "log10_prefactor": 13.3}, {"step": "(Cp)* + H* → CpH*", "times": "53/5", "rev-vdW-DF2": [-0.34, 0.63, 6.4, 7.6, 8.4], "r²SCAN+rVV10": [-0.39, 0.64, 6.2, 7.5, 8.3], "optB88-vdW": [-0.31, 0.66, 6.1, 7.3, 8.2], "RPBE": [-0.29, 0.59, 6.9, 8.0, 8.7], "bonds_at_the_saddle": "C–H 1.57 Å", "log10_prefactor": 13.1}, {"step": "CpH* → CpH(g)", "times": "53/5", "rev-vdW-DF2": [1.69, 1.69, 1.2, 4.2, 6.3], "r²SCAN+rVV10": [1.85, 1.85, -0.6, 2.7, 5.0], "optB88-vdW": [1.62, 1.62, 1.9, 4.8, 6.8], "RPBE": [0.48, 0.48, 13.0, 13.1, 13.1], "log10_prefactor": 19.0}, {"step": "Mo* → Mo(s)", "times": "5", "reaction_energy_eV": {"rev-vdW-DF2": -1.62, "r²SCAN+rVV10": -1.6, "optB88-vdW": -1.6, "RPBE": -1.41}}, {"step": "5/3 Mo(s) + Si* → 1/3 Mo5Si3(s)", "times": "3", "reaction_energy_eV": {"rev-vdW-DF2": -1.21, "r²SCAN+rVV10": -1.34, "optB88-vdW": -1.14, "RPBE": -1.21}}]}, {"dose": "SiH3CH3", "sum": "6/5 Mo(cyclo[CCHCHCHCH])* + 3 SiH3CH3(g) → 3/5 Mo(cyclo[CCHCHCHCH])(Cp)* + 3/5 Mo(Cp)* + 36/5 H2(g) + 3 Si*", "steps": [{"step": "SiH3CH3(g) → SiH3CH3*", "times": "3", "rev-vdW-DF2": [-1.25, 0.0, 5.1, 5.0, 5.0], "r²SCAN+rVV10": [-1.38, 0.0, 5.1, 5.0, 5.0], "optB88-vdW": [-1.15, 0.0, 5.1, 5.0, 5.0], "RPBE": [-0.49, 0.0, 5.1, 5.0, 5.0]}, {"step": "SiH3CH3* → SiH2CH3* + H*, with no saddle by assumption", "times": "3", "note": "Many starts of SiH3CH3* fell apart as they relaxed on the learned potential PET-MAD, so the simulation lets it split and rejoin with no saddle, beside any path that has one. DFT didn't test that.", "reaction_energy_eV": {"rev-vdW-DF2": -0.69, "r²SCAN+rVV10": -0.7, "optB88-vdW": -0.73, "RPBE": -0.69}}, {"step": "SiH2CH3* → SiHCH3* + H*", "times": "3", "rev-vdW-DF2": [-0.06, 0.62, 6.7, 7.8, 8.6], "r²SCAN+rVV10": [-0.13, 0.6, 6.9, 8.0, 8.7], "optB88-vdW": [0.02, 0.66, 6.3, 7.4, 8.3], "RPBE": [-0.03, 0.53, 7.6, 8.6, 9.2], "bonds_at_the_saddle": "Si–H 1.83 Å", "log10_prefactor": 13.2}, {"step": "SiHCH3* → SiCH3* + H*", "times": "3", "rev-vdW-DF2": [-0.3, 0.33, 9.7, 10.2, 10.6], "r²SCAN+rVV10": [-0.32, 0.26, 10.5, 10.9, 11.2], "optB88-vdW": [-0.31, 0.33, 9.7, 10.2, 10.6], "RPBE": [-0.31, 0.16, 11.5, 11.7, 11.9], "bonds_at_the_saddle": "Si–H 1.89 Å", "log10_prefactor": 13.1}, {"step": "SiCH3* → CH3* + Si*", "times": "3", "rev-vdW-DF2": [0.54, 1.45, -2.9, -0.2, 1.6], "r²SCAN+rVV10": [0.59, 1.62, -4.6, -1.7, 0.4], "optB88-vdW": [0.63, 1.51, -3.5, -0.8, 1.2], "RPBE": [0.7, 1.6, -4.5, -1.6, 0.5], "bonds_at_the_saddle": "C–Si 2.22 Å", "log10_prefactor": 12.5}, {"step": "CH3* → CH2* + H*", "times": "3", "rev-vdW-DF2": [-0.02, 0.89, 4.6, 6.1, 7.1], "r²SCAN+rVV10": [-0.08, 0.97, 3.8, 5.4, 6.5], "optB88-vdW": [-0.02, 0.92, 4.4, 5.9, 7.0], "RPBE": [-0.09, 0.92, 4.4, 5.9, 6.9], "bonds_at_the_saddle": "C–H 1.88 Å", "log10_prefactor": 14.0}, {"step": "CH2* → CH* + H*", "times": "3", "rev-vdW-DF2": [-0.2, 0.59, 7.9, 8.8, 9.4], "r²SCAN+rVV10": [-0.19, 0.61, 7.6, 8.6, 9.2], "optB88-vdW": [-0.17, 0.64, 7.3, 8.3, 9.0], "RPBE": [-0.02, 0.67, 7.0, 8.0, 8.8], "bonds_at_the_saddle": "C–H 1.60 Å", "log10_prefactor": 13.9}, {"step": "CH* → C* + H*", "times": "6/5", "rev-vdW-DF2": [0.64, 1.54, -2.2, 0.5, 2.3], "r²SCAN+rVV10": [0.65, 1.59, -2.8, 0.0, 1.9], "optB88-vdW": [0.63, 1.58, -2.7, 0.1, 2.0], "RPBE": [0.69, 1.59, -2.8, 0.0, 1.9], "bonds_at_the_saddle": "C–H 1.70 Å", "log10_prefactor": 14.0}, {"step": "Mo(cyclo[CCHCHCHCH])* + H* → Mo(Cp)*", "times": "6/5", "rev-vdW-DF2": [-0.58, 0.87, 3.8, 5.4, 6.6], "r²SCAN+rVV10": [-0.58, 0.96, 2.8, 4.6, 5.9], "optB88-vdW": [-0.66, 0.9, 3.4, 5.1, 6.3], "RPBE": [-0.93, 0.75, 5.1, 6.5, 7.4], "bonds_at_the_saddle": "C–H 1.54 Å", "log10_prefactor": 13.0}, {"step": "CH* + C* → CHC*", "times": "6/5", "rev-vdW-DF2": [-0.31, 1.4, -1.8, 0.8, 2.7], "r²SCAN+rVV10": [-0.24, 1.55, -3.4, -0.5, 1.5], "optB88-vdW": [-0.29, 1.43, -2.2, 0.5, 2.4], "RPBE": [-0.32, 1.32, -0.9, 1.5, 3.2], "bonds_at_the_saddle": "C–C 2.00 Å", "log10_prefactor": 13.1}, {"step": "CHC* + CH* → CHCHC*", "times": "3/5", "rev-vdW-DF2": [-0.1, 0.74, 4.1, 5.5, 6.5], "r²SCAN+rVV10": [-0.1, 0.75, 4.0, 5.4, 6.4], "optB88-vdW": [-0.08, 0.78, 3.7, 5.2, 6.2], "RPBE": [-0.13, 0.7, 4.5, 5.9, 6.8], "bonds_at_the_saddle": "C–C 1.91 Å", "log10_prefactor": 12.0}, {"step": "CHCHC* + H* → CHCHCH*", "times": "3/5", "rev-vdW-DF2": [-0.19, 0.89, 3.9, 5.5, 6.7], "r²SCAN+rVV10": [-0.18, 0.95, 3.3, 5.0, 6.2], "optB88-vdW": [-0.23, 0.94, 3.4, 5.1, 6.3], "RPBE": [-0.24, 0.91, 3.7, 5.4, 6.5], "bonds_at_the_saddle": "C–H 1.72 Å", "log10_prefactor": 13.4}, {"step": "CHCHCH* + CHC* → CHCHCHCHC*", "times": "3/5", "rev-vdW-DF2": [-0.24, 1.07, 1.9, 3.9, 5.3], "r²SCAN+rVV10": [-0.2, 1.18, 0.8, 2.9, 4.4], "optB88-vdW": [-0.26, 0.99, 2.8, 4.6, 5.9], "RPBE": [-0.43, 0.84, 4.4, 5.9, 7.0], "bonds_at_the_saddle": "C–C 2.48 Å", "log10_prefactor": 13.3}, {"step": "CHCHCHCHC* → cyclo[CCHCHCHCH]*", "times": "3/5", "rev-vdW-DF2": [-0.01, 0.99, 2.9, 4.7, 6.0], "r²SCAN+rVV10": [-0.04, 1.1, 1.8, 3.8, 5.2], "optB88-vdW": [-0.02, 1.04, 2.4, 4.3, 5.6], "RPBE": [-0.14, 1.03, 2.5, 4.4, 5.7], "bonds_at_the_saddle": "C–C 1.85 Å", "log10_prefactor": 13.4}, {"step": "Mo(Cp)* + cyclo[CCHCHCHCH]* → Mo(cyclo[CCHCHCHCH])(Cp)*", "times": "3/5", "rev-vdW-DF2": [0.04, 0.91, 3.3, 4.9, 6.1], "r²SCAN+rVV10": [0.15, 1.13, 0.9, 3.0, 4.4], "optB88-vdW": [0.01, 0.89, 3.4, 5.1, 6.2], "RPBE": [0.11, 1.22, 0.0, 2.2, 3.8], "bonds_at_the_saddle": "Mo–C 3.04 Å", "log10_prefactor": 12.9}, {"step": "2 H* → H2*", "times": "36/5", "note": "Its top is the highest of several saddles.", "rev-vdW-DF2": [1.01, 1.18, 2.1, 4.3, 6.0], "r²SCAN+rVV10": [1.17, 1.29, 0.9, 3.4, 5.2], "optB88-vdW": [0.96, 1.14, 2.5, 4.7, 6.3], "RPBE": [0.86, 1.11, 2.8, 5.0, 6.5], "bonds_at_the_saddle": "H–H 0.76 Å", "log10_prefactor": 14.8}, {"step": "H2* → H2(g)", "times": "36/5", "rev-vdW-DF2": [0.06, 0.06, 11.4, 11.4, 11.3], "r²SCAN+rVV10": [0.05, 0.05, 11.5, 11.4, 11.4], "optB88-vdW": [0.07, 0.07, 11.3, 11.2, 11.2], "RPBE": [-0.01, 0.0, 12.2, 12.0, 11.8], "log10_prefactor": 11.9}]}]}, "competing_reactions": {"fastest_steps_of_each_reactant_and_ligand": {"MoH2Cp2*": [{"step": "MoH2Cp2* → MoHCp2* + H*", "rev-vdW-DF2": [-0.84, 0.23, 11.7, 12.1, 12.4], "r²SCAN+rVV10": [-0.91, 0.25, 11.6, 12.0, 12.3], "optB88-vdW": [-0.7, 0.22, 11.9, 12.2, 12.5], "RPBE": [-0.79, 0.0, 13.0, 13.1, 13.1], "bonds_at_the_saddle": "Mo–H 2.42 Å", "log10_prefactor": 14.2}, {"step": "MoH2Cp2* → MoH2(Cp)* + (Cp)*", "values": "as above"}, {"step": "MoH2Cp2* → MoH2(cyclo[CCHCHCHCH])(Cp)* + H*", "rev-vdW-DF2": [-0.93, 0.76, 5.7, 6.9, 7.7], "r²SCAN+rVV10": [-0.9, 0.82, 5.1, 6.4, 7.3], "optB88-vdW": [-0.79, 0.89, 4.3, 5.8, 6.8], "RPBE": [-0.53, 0.91, 4.1, 5.6, 6.6], "bonds_at_the_saddle": "C–H 1.30 Å", "log10_prefactor": 13.6}, {"step": "MoH2Cp2* → MoH2Cp2(g)", "rev-vdW-DF2": [1.57, 1.57, 1.7, 4.5, 6.4], "r²SCAN+rVV10": [1.71, 1.71, 0.3, 3.3, 5.4], "optB88-vdW": [1.64, 1.64, 0.9, 3.9, 5.9], "RPBE": [-0.1, 0.0, 13.0, 13.1, 13.1], "log10_prefactor": 18.3}], "SiH3CH3*": [{"step": "SiH3CH3* → SiH2CH3* + H*", "rev-vdW-DF2": [-0.69, 0.02, 12.7, 12.7, 12.7], "r²SCAN+rVV10": [-0.7, 0.03, 12.6, 12.7, 12.7], "optB88-vdW": [-0.73, 0.02, 12.7, 12.7, 12.7], "RPBE": [-0.69, 0.02, 12.8, 12.8, 12.8], "bonds_at_the_saddle": "Si–H 1.95 Å", "log10_prefactor": 12.9}, {"step": "SiH3CH3* → SiH3CH3(g)", "rev-vdW-DF2": [1.25, 1.25, 3.6, 5.8, 7.3], "r²SCAN+rVV10": [1.38, 1.38, 2.2, 4.7, 6.4], "optB88-vdW": [1.15, 1.15, 4.7, 6.8, 8.2], "RPBE": [0.49, 0.49, 11.7, 12.5, 13.0], "log10_prefactor": 16.8}, {"step": "SiH3CH3* → SiH3* + CH3*", "rev-vdW-DF2": [-0.2, 1.77, -5.9, -2.7, -0.4], "r²SCAN+rVV10": [-0.17, 1.87, -7.0, -3.6, -1.2], "optB88-vdW": [-0.23, 1.85, -6.7, -3.4, -1.0], "RPBE": [-0.05, 1.95, -7.8, -4.3, -1.8], "bonds_at_the_saddle": "C–Si 2.32 Å", "log10_prefactor": 12.9}], "(Cp)*": [{"step": "(Cp)* → cyclo[CCHCHCHCH]* + H*", "rev-vdW-DF2": [-0.32, 0.71, 7.0, 8.1, 8.9], "r²SCAN+rVV10": [-0.43, 0.77, 6.3, 7.5, 8.4], "optB88-vdW": [-0.31, 0.78, 6.2, 7.4, 8.3], "RPBE": [-0.31, 0.96, 4.3, 5.9, 7.0], "bonds_at_the_saddle": "C–H 1.70 Å", "log10_prefactor": 14.3}, {"step": "(Cp)* → CHCHCHCHCH*", "rev-vdW-DF2": [-0.35, 0.64, 6.7, 7.8, 8.6], "r²SCAN+rVV10": [-0.34, 0.67, 6.4, 7.5, 8.4], "optB88-vdW": [-0.31, 0.67, 6.4, 7.5, 8.4], "RPBE": [0.0, 0.82, 4.8, 6.2, 7.3], "bonds_at_the_saddle": "C–C 2.09 Å", "log10_prefactor": 13.4}]}, "the_precursor_alone": {"about": "One dose and purge of the precursor on the clean face at 400 °C, in rev-vdW-DF2's simulation.", "gases_given_off_less_taken_up_per_nm2": {"H2(g)": 5.2, "MoH2Cp2(g)": -1.8, "CpH(g)": 0.014, "C2H2(g)": 0.0096}, "left_on_each_nm2": {"CCHCHCC*": 1.8, "Mo(cyclo[CCHCHCHCH])*": 1.3, "Mo(Cp)*": 0.58}, "one_of_its_routes": "MoH2Cp2(g) → Mo(Cp)* + CCHCHCC* + 5/2 H2(g)", "steps": [{"step": "MoH2Cp2(g) → MoH2Cp2*", "values": "as above"}, {"step": "MoH2Cp2* → MoHCp2* + H*", "values": "as above"}, {"step": "MoHCp2* → MoH(Cp)* + (Cp)*", "rev-vdW-DF2": [-0.97, 0.49, 7.7, 8.6, 9.3], "r²SCAN+rVV10": [-0.98, 0.54, 7.1, 8.2, 8.9], "optB88-vdW": [-0.98, 0.44, 8.2, 9.0, 9.6], "RPBE": [-1.0, 0.55, 7.0, 8.1, 8.8], "bonds_at_the_saddle": "Mo–C 2.89 Å", "log10_prefactor": 12.9}, {"step": "MoH(Cp)* → Mo(Cp)* + H*", "values": "as above"}, {"step": "(Cp)* → cyclo[CCHCHCHCH]* + H*", "values": "as above"}, {"step": "cyclo[CCHCHCHCH]* → CHCHCHCHC*", "rev-vdW-DF2": [0.01, 1.0, 2.8, 4.5, 5.8], "r²SCAN+rVV10": [0.04, 1.14, 1.3, 3.3, 4.7], "optB88-vdW": [0.02, 1.06, 2.1, 4.0, 5.3], "RPBE": [0.14, 1.17, 1.0, 3.0, 4.5], "bonds_at_the_saddle": "C–C 1.85 Å", "log10_prefactor": 13.3}, {"step": "CHCHCHCHC* → CCHCHCHC* + H*", "rev-vdW-DF2": [-0.33, 0.7, 7.5, 8.7, 9.5], "r²SCAN+rVV10": [-0.46, 0.73, 7.2, 8.4, 9.3], "optB88-vdW": [-0.25, 0.69, 7.6, 8.7, 9.5], "RPBE": [-0.17, 0.51, 9.5, 10.3, 10.9], "bonds_at_the_saddle": "C–H 1.66 Å", "log10_prefactor": 14.8}, {"step": "CCHCHCHC* → CCHCHCC* + H*", "rev-vdW-DF2": [0.53, 1.5, -0.5, 2.1, 3.9], "r²SCAN+rVV10": [0.65, 1.65, -2.1, 0.8, 2.8], "optB88-vdW": [0.47, 1.49, -0.4, 2.2, 4.0], "RPBE": [0.55, 1.44, 0.1, 2.6, 4.3], "bonds_at_the_saddle": "C–H 1.83 Å", "log10_prefactor": 15.2}, {"step": "2 H* → H2*", "times": "5/2", "values": "as above"}, {"step": "H2* → H2(g)", "times": "5/2", "values": "as above"}]}, "by_thermodynamics": {"about": "Each reactant's most favourable overall reaction by itself or with the film, whatever its rate, among the calculated solids and this network's gases, by rev-vdW-DF2's free energy at 300 °C.", "MoH2Cp2": {"reaction": "18/7 Mo5Si3(s) + MoH2Cp2(g) → 27/7 MoSi2(s) + 10 MoC(s) + 6 H2(g)", "electronic energy, and free energy at 200, 300 and 400 °C with each gas at 1 bar, in eV": {"rev-vdW-DF2": [-3.49, -6.98, -7.43, -7.9], "r²SCAN+rVV10": [-2.57, -6.07, -6.51, -6.99], "optB88-vdW": [-3.09, -6.59, -7.04, -7.51], "RPBE": [0.17, -3.33, -3.78, -4.25]}, "agreement": "The functionals agree on the sign at 300 °C, where they differ by up to 3.65 eV, or 59% of its mean size."}, "SiH3CH3": {"reaction": "3/7 Mo5Si3(s) + SiH3CH3(g) → 8/7 MoSi2(s) + MoC(s) + 3 H2(g)", "electronic energy, and free energy at 200, 300 and 400 °C with each gas at 1 bar, in eV": {"rev-vdW-DF2": [-0.16, -1.35, -1.52, -1.71], "r²SCAN+rVV10": [0.06, -1.12, -1.3, -1.48], "optB88-vdW": [0.1, -1.09, -1.27, -1.45], "RPBE": [0.47, -0.71, -0.89, -1.07]}, "agreement": "The functionals agree on the sign at 300 °C, where they differ by up to 0.63 eV, or 51% of its mean size."}}, "decomposition_in_the_gas": {"method": "Single points in Gaussian bases in our DFT code, on PBE0-D3(BJ) structures, for the single steps that a search with the learned potential OrbMol-v2 found likeliest. Saddles have transition-state theory's rates, and bonds that break without one a ceiling, from rejoining at every collision. The rates are for 10 Pa of the vapour in 100 Pa of N2, and are forward ones alone, so less is lost where the products rejoin. Surfaces, chains and routes of several steps aren't counted, and can be far faster. Against 5 measured rates of silanes' and aluminium alkyls' eliminations at high pressure, the rates were off by a mean factor of 18.1 in ωB97M-V, 19.8 in PBE0-D3(BJ) and 86.0 in r²SCAN-D4. As free-energy barriers, in ωB97M-V, 8 differences between them of over 0.2 eV (0.68 on average) were 29% off, and 100% had the right sign. So ωB97M-V missed our pass mark (tenfold, with differences under 50% off and 85% right in sign). No transition metal's rate was checked, nor the slowing at low pressure. These rates aren't in the simulation.", "MoH2Cp2": {"fastest_at_400_°C": "MoH2Cp2 → MoCp2 + H2", "doubts": ["Some of these results are doubtful; see the notes after them."], "log10 of a ceiling on the calculated channels' forward rate per second at 200, 300 and 400 °C": {"ωB97M-V": [-1.3, 1.6, 3.7], "PBE0-D3(BJ)": [-1.9, 1.2, 3.3], "r²SCAN-D4": [-2.4, 0.8, 3.0], "ωB97M(2)": [-4.0, -0.6, 1.8]}, "notes_on_the_results": {"doubts": ["The fastest channel, MoH2Cp2 → MoCp2 + H2, needs a change of spin, so its real rate may be lower by many powers of ten.", "CCSD(T)'s barrier of MoH2Cp2 → MoCp2 + H2 isn't given, as its restricted orbitals can't hold opposed spins."]}}, "SiH3CH3": {"fastest_at_400_°C": "SiH3CH3 → SiHCH3 + H2", "doubts": ["This molecule is one of the check's. At 915 °C and high pressure, ωB97M-V's rate for single molecules is 1.8 times too slow."], "log10 of the calculated channels' forward rate per second at 200, 300 and 400 °C": {"ωB97M-V": [-14.1, -9.2, -5.7], "PBE0-D3(BJ)": [-12.9, -8.2, -4.9], "r²SCAN-D4": [-12.6, -7.9, -4.7], "ωB97M(2)": [-15.1, -10.0, -6.4], "CCSD(T)": [-14.6, -9.5, -6.0]}}}}, "simulated_growth": {"about": "Simulated every 25 °C. Growth is the metal's atoms a nm² in the last cycle, and counts from 0.15. It's unlimited, as in chemical vapour deposition, if it's over 30 or if a dose of the precursor by itself still deposits over a quarter as much after 200 to 1,900 s of it, on the shared steps, which lack any traps or routes that this cycle's add. That deposit may then still be changing, by tenfold or more. What one reactant deposits otherwise is named at about that share, and etching is a net loss of the metal. Such rates assume an endless supply of gas. Self-limited growth needn't be saturated, since the cycle may clear the residues that stop a reactant by itself. A window is where growth is self-limited, the metal's share of the deposit is within 9 at.% of the film's, the precursor doesn't go on depositing with its residues, and no foreign solid is named. One is named only if it's favoured at the end of every dose (in unlimited growth, of the precursor's), among the elements and the incomplete set of compounds, nearly all binary, that were calculated. The face also has to hold over one atom a nm² of each of its foreign elements, even if only in whole ligands, so a solid may be favoured within a window too. Of several, the one that gains most for each of its atoms is named, though another may be more stable. All four functionals put every checked deposition from a halide, a carbonyl or RuO4 too far uphill, by about half of its enthalpy's mean size, so a lack of growth, or etching, may be false even where they agree.", "doubt": "The precursor's carbon has no sink in the model's main runs, so any that stays shuts the face, and limits the growth by assumption. A lack of deposition by the precursor alone, or a window's upper end, is therefore no sign that it's stable. In the other limit, if its carbon can also become graphite with no barrier, which may be too easy, the precursor alone first goes on depositing at 625 °C in rev-vdW-DF2. Only bare C atoms and chains become graphite, so any other fragments can jam the face, and delay that by over 100 K.", "rev-vdW-DF2": {"outcomes": {"50 to 325 °C": "no growth of Mo5Si3, with solid C favoured", "350 to 550 °C": "no growth of Mo5Si3, with solid SiC favoured", "575 to 650 °C": "no growth of Mo5Si3, with solid C favoured"}, "°C": [100, 150, 200, 250, 300, 350, 400], "Mo in a cycle": [0, 0, 0, 0, 0, 0, 0], "Si in a cycle": [0, 0.014, 0, 0, 0, 0, 0], "Mo from the precursor alone, with no sink for its carbon": [0, 0, 0, 0, 0, 0, 0], "Mo from the precursor alone, if its residues can form solids, and its carbon graphite, with no barrier": [0, 0, 0, 0, 0, 0, 0], "still_changing_in_the_last_cycle": "175, 250 and 550 to 575 °C", "C left in broken ligands by its first dose": [7.5, 8.4, 8.8, 9.3, 10, 12, 15], "at_400_°C_where_the_cycles_give_no_growth": {"left_on_each_nm2": {"Si*": 18, "CCHCHCC*": 2.3, "Mo(cyclo[CCHCHCHCH])*": 1.8, "CCC*": 0.45}, "most_limiting_step": "Mo(cyclo[CCHCHCHCH])* → Mo* + cyclo[CCHCHCHCH]*, in the dose and purge of SiH3CH3. Its barrier on the bare face is 2.64 eV. Made ten times faster both ways, it raises the growth a few cycles later from 7e-06 to 7e-05, the most of 22 tried that pile up no residue. Over the last 20 of 200 more cycles the mean growth is 6.9e-05 with that haste, and 7e-06 without. It makes a bare adatom, which real growth may not need."}}, "r²SCAN+rVV10": {"outcomes": {"50 °C": "no growth of Mo5Si3", "75 to 325 °C": "no growth of Mo5Si3, with solid C favoured", "350 to 625 °C": "no growth of Mo5Si3, with solid SiC favoured", "650 °C": "no growth of Mo5Si3, with solid C favoured"}, "°C": [100, 150, 200, 250, 300, 350, 400], "Mo in a cycle": [0, 0, 0, 0, 0, 0, 0], "Si in a cycle": [0, 0, 0.02, 0.025, 0, 0, 0], "Mo from the precursor alone, with no sink for its carbon": [0, 0, 0, 0, 0, 0, 0], "Mo from the precursor alone, if its residues can form solids, and its carbon graphite, with no barrier": [0, 0, 0, 0, 0, 0, 0], "still_changing_in_the_last_cycle": "225 and 650 °C", "C left in broken ligands by its first dose": [6.4, 7.6, 8.1, 8.4, 9.1, 10, 12], "at_400_°C_where_the_cycles_give_no_growth": {"left_on_each_nm2": {"Si*": 18, "CCHCHCC*": 2.2, "Mo(cyclo[CCHCHCHCH])*": 1.9, "CCC*": 0.3}, "most_limiting_step": "Mo(cyclo[CCHCHCHCH])* → Mo* + cyclo[CCHCHCHCH]*, in the dose and purge of SiH3CH3. Its barrier on the bare face is 2.92 eV. Made ten times faster both ways, it raises the growth a few cycles later from 5.3e-08 to 5.3e-07, the most of 32 tried that pile up no residue. Over the last 20 of 200 more cycles the mean growth is 5.5e-07 with that haste, and 5.5e-08 without. It makes a bare adatom, which real growth may not need."}}, "optB88-vdW": {"outcomes": {"50 to 325 °C": "no growth of Mo5Si3, with solid C favoured", "350 to 525 °C": "no growth of Mo5Si3, with solid SiC favoured", "550 to 650 °C": "no growth of Mo5Si3, with solid C favoured"}, "°C": [100, 150, 200, 250, 300, 350, 400], "Mo in a cycle": [0, 0, 0, 0, 0, 0, 0], "Si in a cycle": [0, 0, 0, 0.052, 0, 0, 0], "Mo from the precursor alone, with no sink for its carbon": [0, 0, 0, 0, 0, 0, 0], "Mo from the precursor alone, if its residues can form solids, and its carbon graphite, with no barrier": [0, 0, 0, 0, 0, 0, 0], "still_changing_in_the_last_cycle": "200 and 500 to 525 °C", "C left in broken ligands by its first dose": [6.2, 7.6, 8.2, 8.7, 9.7, 10, 13], "at_400_°C_where_the_cycles_give_no_growth": {"left_on_each_nm2": {"Si*": 18, "CCHCHCC*": 2.6, "Mo(cyclo[CCHCHCHCH])*": 1.8, "Mo(Cp)*": 0.069}, "most_limiting_step": "Mo(cyclo[CCHCHCHCH])* → Mo* + cyclo[CCHCHCHCH]*, in the dose and purge of SiH3CH3. Its barrier on the bare face is 2.50 eV. Made ten times faster both ways, it raises the growth a few cycles later from 7.1e-05 to 0.00071, the most of 18 tried that pile up no residue. Over the last 20 of 200 more cycles the mean growth is 0.00063 with that haste, and 7.1e-05 without. It makes a bare adatom, which real growth may not need."}}, "RPBE": {"outcomes": {"50 to 250 °C": "no growth of Mo5Si3, with solid C favoured", "275 to 325 °C": "no growth of Mo5Si3, with solid SiC favoured", "350 °C": "no growth of Mo5Si3, with solid C favoured", "375 to 650 °C": "no growth of Mo5Si3, with solid SiC favoured"}, "°C": [100, 150, 200, 250, 300, 350, 400], "Mo in a cycle": [0, 0, 0, 0, 0, 0, 0], "Si in a cycle": [0, 0.011, 0, 0, 0, 0, 0], "Mo from the precursor alone, with no sink for its carbon": [0, 0, 0, 0, 0, 0, 0], "Mo from the precursor alone, if its residues can form solids, and its carbon graphite, with no barrier": [0, 0, 0, 0, 0, 0, 0], "C left in broken ligands by its first dose": [0.032, 0.061, 0.1, 0.17, 0.26, 0.36, 0.49], "at_400_°C_where_the_cycles_give_no_growth": {"left_on_each_nm2": {"Si*": 18, "CCC*": 3.2, "Mo(Cp)*": 0.76, "Mo(cyclo[CCHCHCHCH])*": 0.22}, "most_limiting_step": "The face is still slowly filling with C, of which the doses remove less than they bring."}}, "rev-vdW-DF2, if every adsorbate crowds every other": {"50 to 75 °C": "no growth of Mo5Si3", "100 to 300 °C": "no growth of Mo5Si3, with solid C favoured", "325 to 375 °C": "no growth of Mo5Si3, with solid SiC favoured", "400 °C": "no growth of Mo5Si3, with solid C favoured", "425 °C": "no growth of Mo5Si3, with solid SiC favoured", "450 to 650 °C": "no growth of Mo5Si3, with solid C favoured"}}, "one_simulated_cycle": {"about": "Cycle 100 of rev-vdW-DF2's simulation at 400 °C, on each nm². Only the largest amounts are given.", "doses": [{"dose": "MoH2Cp2", "gases_given_off_less_taken_up": {}, "left_after_its_purge": {"Si*": 18, "CCHCHCC*": 2.3, "Mo(cyclo[CCHCHCHCH])*": 1.8, "CCC*": 0.45}, "change_in_solids": {}}, {"dose": "SiH3CH3", "gases_given_off_less_taken_up": {}, "left_after_its_purge": {"Si*": 18, "CCHCHCC*": 2.3, "Mo(cyclo[CCHCHCHCH])*": 1.8, "CCC*": 0.45}, "change_in_solids": {}}]}, "simulated_window_up_to_400_°C": {"rev-vdW-DF2": "none", "r²SCAN+rVV10": "none", "optB88-vdW": "none", "RPBE": "none", "agreement": "No functional has one.", "rev-vdW-DF2, if every adsorbate crowds every other": "none"}}